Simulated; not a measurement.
{"formula": "C11H14BrNO2", "space_group": "P-1", "property": "electric field gradients and quadrupole couplings", "method": {"name": "r²SCAN+rVV10", "program": "dft", "known_error": "In our tests on 74 crystals, 83 quadrupole couplings of various elements lay typically 10% from the measured ones, and within 25% four times in five, though small ones can be far off."}, "notes": ["The gradients are for atoms at rest. Vzz is the tensor's principal value of largest size. A coupling is the size of eQVzz/h, for the isotope's tabulated quadrupole moment Q (Stone, IAEA, INDC(NDS)-0833, 2021). A site's number counts its element's sites in the structure's order.", "Our tests had no ²H, and no ¹⁴N in a molecule. Where water or a CH₃, NH₃ or NH₄ group turns, a measured coupling is an average, and can be far smaller.", "The remaining notes are on the crystal's structure and ground state.", "In a crystal of molecules, the gap in r²SCAN+rVV10 was typically 35 to 45% narrower than by G₀W₀ in our tests."], "caution": "Some of these results are doubtful; see the notes after them.", "values": {"sites": {"C1": {"Vzz_1e21_V_per_m2": 0.8, "asymmetry": 0.55}, "C2": {"Vzz_1e21_V_per_m2": 2.86, "asymmetry": 0.31}, "C3": {"Vzz_1e21_V_per_m2": -3.49, "asymmetry": 0.69}, "C4": {"Vzz_1e21_V_per_m2": 2.77, "asymmetry": 0.23}, "C5": {"Vzz_1e21_V_per_m2": 2.28, "asymmetry": 0.59}, "C6": {"Vzz_1e21_V_per_m2": 3.1, "asymmetry": 0.03}, "C7": {"Vzz_1e21_V_per_m2": 3.08, "asymmetry": 0.08}, "C8": {"Vzz_1e21_V_per_m2": 3.3, "asymmetry": 0.34}, "C9": {"Vzz_1e21_V_per_m2": 0.87, "asymmetry": 0.49}, "C10": {"Vzz_1e21_V_per_m2": 3.25, "asymmetry": 0.11}, "C11": {"Vzz_1e21_V_per_m2": 3.61, "asymmetry": 0.3}, "H1": {"Vzz_1e21_V_per_m2": 2.91, "asymmetry": 0.06, "isotope": "2H", "quadrupole_coupling_size_MHz": 0.201, "highest_NQR_line_MHz": 0.154}, "H2": {"Vzz_1e21_V_per_m2": 3.31, "asymmetry": 0.21, "isotope": "2H", "quadrupole_coupling_size_MHz": 0.229, "highest_NQR_line_MHz": 0.183}, "H3": {"Vzz_1e21_V_per_m2": 2.81, "asymmetry": 0.03, "isotope": "2H", "quadrupole_coupling_size_MHz": 0.194, "highest_NQR_line_MHz": 0.147}, "H4": {"Vzz_1e21_V_per_m2": 2.77, "asymmetry": 0.03, "isotope": "2H", "quadrupole_coupling_size_MHz": 0.192, "highest_NQR_line_MHz": 0.145}, "H5": {"Vzz_1e21_V_per_m2": 2.66, "asymmetry": 0.1, "isotope": "2H", "quadrupole_coupling_size_MHz": 0.184, "highest_NQR_line_MHz": 0.143}, "H6": {"Vzz_1e21_V_per_m2": 2.76, "asymmetry": 0.03, "isotope": "2H", "quadrupole_coupling_size_MHz": 0.19, "highest_NQR_line_MHz": 0.144}, "H7": {"Vzz_1e21_V_per_m2": 2.83, "asymmetry": 0.03, "isotope": "2H", "quadrupole_coupling_size_MHz": 0.196, "highest_NQR_line_MHz": 0.148}, "H8": {"Vzz_1e21_V_per_m2": 3.18, "asymmetry": 0.18, "isotope": "2H", "quadrupole_coupling_size_MHz": 0.22, "highest_NQR_line_MHz": 0.175}, "H9": {"Vzz_1e21_V_per_m2": 2.8, "asymmetry": 0.03, "isotope": "2H", "quadrupole_coupling_size_MHz": 0.193, "highest_NQR_line_MHz": 0.147}, "H10": {"Vzz_1e21_V_per_m2": 2.81, "asymmetry": 0.06, "isotope": "2H", "quadrupole_coupling_size_MHz": 0.194, "highest_NQR_line_MHz": 0.149}, "H11": {"Vzz_1e21_V_per_m2": 2.6, "asymmetry": 0.07, "isotope": "2H", "quadrupole_coupling_size_MHz": 0.18, "highest_NQR_line_MHz": 0.138}, "H12": {"Vzz_1e21_V_per_m2": 2.79, "asymmetry": 0.02, "isotope": "2H", "quadrupole_coupling_size_MHz": 0.193, "highest_NQR_line_MHz": 0.146}, "H13": {"Vzz_1e21_V_per_m2": 2.89, "asymmetry": 0.05, "isotope": "2H", "quadrupole_coupling_size_MHz": 0.2, "highest_NQR_line_MHz": 0.152}, "H14": {"Vzz_1e21_V_per_m2": 2.66, "asymmetry": 0.09, "isotope": "2H", "quadrupole_coupling_size_MHz": 0.184, "highest_NQR_line_MHz": 0.142}, "O1": {"Vzz_1e21_V_per_m2": -16.0, "asymmetry": 0.96, "isotope": "17O", "quadrupole_coupling_size_MHz": 9.91, "highest_NQR_line_MHz": 2.64}, "O2": {"Vzz_1e21_V_per_m2": -14.4, "asymmetry": 0.46, "isotope": "17O", "quadrupole_coupling_size_MHz": 8.9, "highest_NQR_line_MHz": 2.57}, "N": {"Vzz_1e21_V_per_m2": -7.13, "asymmetry": 0.26, "isotope": "14N", "quadrupole_coupling_size_MHz": 3.52, "highest_NQR_line_MHz": 2.87}, "Br": {"Vzz_1e21_V_per_m2": 73.2, "asymmetry": 0.09, "Vzz_axis": "towards a neighbouring C", "isotope": "79Br", "quadrupole_coupling_size_MHz": 547, "highest_NQR_line_MHz": 274}}}, "structure": {"cell": {"a": 7.192, "b": 8.332, "c": 9.55, "alpha": 76.55, "beta": 77.13, "gamma": 79.41}, "sites": [["C", "2i", 0.0128, 0.2113, 0.0459], ["C", "2i", 0.0182, 0.6375, 0.3225], ["C", "2i", 0.0402, 0.246, 0.5885], ["C", "2i", 0.0776, 0.784, 0.4966], ["C", "2i", 0.2056, 0.5522, 0.3134], ["C", "2i", 0.2029, 0.2386, 0.0766], ["C", "2i", 0.2639, 0.6993, 0.4864], ["C", "2i", 0.282, 0.4204, 0.2234], ["C", "2i", 0.303, 0.0736, 0.1523], ["C", "2i", 0.3285, 0.5869, 0.3935], ["C", "2i", 0.3358, 0.3034, 0.9327], ["H", "2i", 0.0263, 0.8715, 0.5692], ["H", "2i", 0.0165, 0.4219, 0.181], ["H", "2i", 0.042, 0.1276, -0.0312], ["H", "2i", 0.0675, 0.6716, 1.0005], ["H", "2i", 0.083, 0.3854, 0.7369], ["H", "2i", 0.078, 0.8449, 0.8532], ["H", "2i", 0.2138, 0.0259, 0.2569], ["H", "2i", 0.3532, 0.5325, 0.8292], ["H", "2i", 0.3244, -0.0184, 0.0832], ["H", "2i", 0.3582, 0.723, 0.5512], ["H", "2i", 0.3611, 0.2102, 0.8635], ["H", "2i", 0.442, 0.0872, 0.1725], ["H", "2i", 0.4747, 0.5236, 0.3828], ["H", "2i", 0.474, 0.3158, 0.956], ["O", "2i", 0.2524, 0.4593, 0.859], ["O", "2i", 0.4563, 0.3643, 0.2032], ["N", "2i", 0.1543, 0.3636, 0.1707], ["Br", "2i", 0.2911, 0.1219, 0.5843]], "relaxed_in": "r²SCAN+rVV10", "starting_structure": "a measured one from the Crystallography Open Database"}, "ground_state": {"method": "r²SCAN+rVV10", "program": "dft", "energy_above_hull_meV_per_atom": 188, "magnetic_order": "none"}, "notes_on_the_results": {"notes": ["By Löwdin's projections, Br's p orbital along the axis of Vzz holds 1.21 electrons, and the two across it 1.94 each on average. These counts move charge from anions to cations, so they compare only between sites with like neighbours, and to about 0.03 electron. In our tests such counts followed large changes of a gradient, but not always those of about 10%.", "Where the asymmetry is near 1, Vzz's sign and axis say little.", "The remaining notes are on the crystal's structure and ground state.", "Its volume ends 7% smaller than in the measured structure from which it began. The calculation leaves out thermal and zero-point expansion."]}, "run_times": {"this_property": ["r²SCAN+rVV10 single point with electric field gradients (58 atoms, 90 k-points): 26 s on 16 vCPUs (AMD EPYC).", "r²SCAN+rVV10 single point (58 atoms, 90 k-points): 57 s on 16 vCPUs (AMD EPYC).", "Together these used 22 vCPU-minutes."]}}